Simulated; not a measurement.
{"formula": "ThSiSe", "space_group": "I4/mmm", "property": "surface energy and work function", "of": {"face": "(1 0 3)", "termination": "half a plane of Si, with Se at 0.22 Å beneath it as cut"}, "method": {"name": "r²SCAN on a slab", "program": "dft", "known_error": "In our r²SCAN tests, work functions were 0.2 eV too low on average and up to 0.7 (37 faces of 16 crystals), and five elements' mean surface energies within 21% of measurement; compounds' are untested."}, "notes": ["The surface stress is rough: in our test on one face of a metal, it went from 0.8 to 1.9 N/m with the mesh and the thickness.", "The cut leaves half of one plane on each side, and a face that ends in a whole plane can have very different values.", "The cut breaks 9.3 Th–Se (3.01 Å), 9.3 Th–Si (3.06 Å), 4.7 Si–Si (2.83 Å) and 4.7 Th–Th (4.00 Å) bonds per nm², for the two new faces together.", "The slab is bare and stoichiometric. A learned potential (PET-OMat) chose its cut and starting positions, from which r²SCAN relaxed it, with its middle held. A reconstruction may have been missed, and no other thickness was tried.", "The values leave out spin–orbit coupling.", "The remaining notes are on the crystal's structure and ground state.", "A real form can lie above another if it is made at high pressure or temperature. DFT can also misrank two forms, as r²SCAN puts rutile above anatase, and hcp Co above bcc."], "caution": "The crystal's structure or ground state is in some doubt; see the notes after the results.", "values": {"surface_energy_J_per_m2": 1.16, "work_function_eV": 4.31, "tensile_surface_stress_averaged_over_directions_N_per_m": 1.3, "outer_atoms_move_out_from_slab_middle_A": {"Si": -0.62}}, "structure": {"cell": {"a": 4.002, "c": 17.745}, "sites": [["Th", "4e", 0, 0, 0.1302], ["Si", "4c", 0, 0.5, 0], ["Se", "4e", 0, 0, 0.3113]], "relaxed_in": "r²SCAN", "starting_structure": "a calculated one from the Materials Project", "slab": {"atoms": 60, "thickness_A": 16.6, "surface_cell": {"a": 4.0, "b": 21.43, "gamma": 90.0}}}, "ground_state": {"method": "r²SCAN", "program": "dft", "energy_above_hull_meV_per_atom": 18, "magnetic_order": "none"}, "notes_on_the_results": {"notes": ["Another cut of this face gives 1.16 J/m², as the mean of its two sides.", "The remaining notes are on the crystal's structure and ground state.", "The crystal lies 18 meV per atom above another structure of this formula, one from our own calculations in space group Imm2."]}, "run_times": {"this_property": ["The learned potential PET-OMat, first guess at the structure, which DFT may not use (6 atoms): 8 s on 4 vCPUs (AMD EPYC).", "The learned potential PET-OMat, screening and relaxations of candidate slabs, 3 runs (at most 112 atoms): from 36 s (1 face) to 2.0 min (12 faces) on 16 vCPUs (AMD EPYC), summing to 4.0 min.", "r²SCAN relaxation in a fixed cell, 5 runs (cell with vacuum): from 11 s (12 atoms, 81 k-points, 4 steps) to 2.8 min (60 atoms, 18 k-points, 10 steps) on 16 vCPUs, summing to 7.8 min.", "r²SCAN single point, 4 runs: from 34 s (12 atoms, 196 k-points, cell with vacuum) to 74 s (6 atoms, 1,400 k-points) on 4 vCPUs (AMD EPYC), summing to 3.7 min.", "r²SCAN single point, 6 runs: from 29 s (12 atoms, 840 k-points) to 2.5 min (60 atoms, 42 k-points, cell with vacuum) on 16 vCPUs (AMD EPYC), summing to 8.3 min.", "Together these used 5.6 vCPU-hours.", "These runs were for 5 cuts of its faces together."]}}